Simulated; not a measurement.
{"material": "amorphous Sn₄₅Zn₃₄In₂₁ oxide", "family": "amorphous oxide semiconductors", "design": {"base": "Sn", "second": "Zn", "second_percent": 34, "third": "In", "third_percent": 21, "fourth": null, "fourth_percent": 0}, "nominal_atomic_percent": {"In": 8.22, "O": 60.86, "Sn": 17.61, "Zn": 13.31}, "method": "One cell of this glass, which learned potentials quenched from the melt and DFT then relaxed. One cell's values scatter about the glass's. Springs kept the hot anions from pairing. So fast a quench leaves more disorder than a real glass has, and the composition may really crystallise or unmix. VASP then calculated the cells in r²SCAN+rVV10 at one k-point, without spin. A cell counts as relaxed if no force is over 0.15 eV/Å. A learned potential proposes how the ions follow a strain or a field, and directions in which it slides are pinned. That can leave one cell's modulus a fifth too high. The moduli are Voigt's averages, an upper bound. Neighbours are counted within 1.32 times the cation's usual distance to its three nearest anions, and their means are over the cations. The mean bond length averages each kind of bond's median. The formation energy is from the elements' crystals and molecules, whose runs had their own cutoff and k-meshes, with no correction. The electrons' responses are plain r²SCAN's. The spectrum is of independent electrons on a finer mesh, with the empty bands raised by HSE06's shift. Tauc's line is fitted where α is 30,000 to 200,000 per cm, and no gap is given where it ends well below the cells' lowest transitions. The index is at 633 nm, from ε∞ in a finite field, with that spectrum's dispersion.", "check_against_measurements": {"summary": "Against measurements on dense films and bulk glasses of oxides and oxynitrides, this method's mean error, and its root-mean-square error in a change, were: density 1% low and 5% (45 cases); Young's modulus 18% low and 21% (29 cases); index 1% high and 3% (34 cases); dielectric constant κ 3% low and 37% (76 cases); Tauc gap 13% low and 23% (31 cases, and 1 with no value). Over amorphous materials of all sorts, they were 1% high and 2% for 50 bond lengths, and 1% high and 13% for 53 coordination numbers. No formation energy or thermal conductivity was compared.", "properties": {"density": {"bar": "met", "least_change_taken_as_resolved": "12%"}, "Young's modulus": {"bar": "missed, with an error in a change of 21% (23% among films), against a bar of 11% and 64% for predicting no change", "least_change_taken_as_resolved": "26%"}, "refractive index": {"bar": "missed, with an error in a change of 4.1% among films, against a bar of 3.5% and 19% for predicting no change", "least_change_taken_as_resolved": "7%"}, "dielectric constant κ": {"bar": "missed, with an error in a change of 37% (45% among films), against a bar of 15% and 90% for predicting no change", "least_change_taken_as_resolved": "57%"}, "mean bond length": {"bar": "missed, with an error in a change of 2.7% among films, against a bar of 2% and 22% for predicting no change", "least_change_taken_as_resolved": "4%"}, "mean coordination number": {"bar": "missed, with an error in a change of 13% (15% among films), against a bar of 10% and 69% for predicting no change", "least_change_taken_as_resolved": "17%"}}}, "atoms_in_the_cell": {"In": 8, "O": 59, "Sn": 17, "Zn": 13}, "density_g_per_cm3": 6.184, "youngs_modulus_gpa": 98.142, "mean_coordination": 5.105, "mean_bond_length_angstrom": 2.058, "formation_energy_ev_per_atom": -1.694, "bulk_modulus_gpa": 87.319, "shear_modulus_gpa": 37.382, "failures": [], "structure_from_the_learned_potential": {"cubic_cell_side_angstrom": 10.841, "positions_angstrom": {"In": [[4.134, 6.735, 2.258], [8.919, 9.608, 10.063], [6.371, 9.954, 7.526], [4.023, 5.822, 6.811], [5.329, 1.994, 2.526], [10.055, 3.015, 9.652], [5.608, 2.213, 7.196], [1.529, 8.329, 8.489]], "O": [[3.502, 7.921, 7.525], [4.624, 1.341, 4.509], [0.136, 0.335, 4.0], [10.739, 5.775, 3.594], [3.3, 1.582, 1.619], [5.903, 5.673, 2.464], [6.704, 3.636, 6.006], [7.181, 8.058, 6.767], [6.956, 2.935, 3.384], [1.782, 2.551, 3.659], [9.199, 3.046, 0.694], [7.329, 5.589, 10.164], [1.628, 2.261, 6.329], [2.073, 9.728, 1.786], [8.506, 5.688, 7.674], [6.035, 8.57, 9.139], [10.553, 4.605, 6.165], [8.873, 7.879, 8.924], [9.886, 2.807, 3.229], [2.198, 5.289, 5.984], [4.069, 3.564, 6.621], [10.622, 1.285, 8.624], [4.17, 3.829, 3.539], [2.972, 9.304, 9.764], [8.505, 2.947, 8.2], [2.563, 10.569, 4.407], [7.978, 10.752, 8.675], [7.145, 0.861, 6.397], [9.852, 10.18, 6.506], [0.288, 7.154, 7.401], [2.17, 6.53, 1.681], [8.102, 5.408, 4.664], [7.833, 8.335, 0.758], [2.491, 6.598, 9.475], [7.406, 8.267, 3.632], [0.909, 4.05, 1.285], [5.692, 2.548, 0.591], [2.403, 1.24, 9.74], [9.276, 2.265, 5.759], [8.336, 0.394, 3.296], [8.438, 0.066, 0.77], [8.665, 5.868, 1.91], [10.631, 6.187, 10.598], [1.694, 10.065, 7.052], [3.282, 4.144, 0.283], [0.466, 0.935, 1.184], [5.154, 3.057, 9.03], [0.225, 9.421, 9.932], [5.172, 9.522, 5.74], [1.499, 8.041, 4.612], [4.678, 0.41, 7.813], [5.715, 10.651, 2.489], [4.974, 7.251, 0.461], [0.795, 4.255, 9.099], [5.216, 6.046, 8.485], [9.868, 7.771, 5.257], [10.099, 8.284, 2.41], [5.281, 6.074, 5.222], [4.504, 8.23, 3.555]], "Sn": [[3.937, 2.357, 10.457], [7.516, 9.712, 2.232], [10.032, 4.446, 2.147], [9.003, 1.031, 7.382], [4.264, 7.662, 9.517], [4.466, 10.127, 4.007], [6.216, 4.651, 4.173], [8.597, 4.183, 6.402], [3.236, 2.765, 5.054], [0.574, 6.371, 5.489], [7.092, 6.861, 8.524], [0.617, 9.731, 5.313], [1.684, 10.462, 10.796], [9.436, 1.371, 1.902], [1.76, 0.659, 2.783], [8.982, 6.998, 3.641], [1.661, 5.386, 10.784]], "Zn": [[6.794, 6.522, 0.932], [7.669, 1.64, 4.661], [1.289, 4.016, 7.247], [10.071, 6.158, 8.754], [9.124, 8.371, 6.95], [0.127, 2.287, 4.854], [1.187, 7.98, 2.573], [9.598, 7.343, 0.792], [6.428, 3.952, 10.171], [2.669, 3.63, 2.146], [3.641, 9.825, 6.995], [1.573, 1.043, 7.886], [6.045, 7.83, 5.068]]}}, "structure_relaxed_by_dft": {"cubic_cell_side_angstrom": 10.83, "positions_angstrom": {"In": [[4.133, 6.703, 2.262], [8.901, 9.6, 10.051], [6.356, 9.94, 7.52], [4.02, 5.824, 6.809], [5.325, 1.982, 2.523], [10.04, 3.009, 9.643], [5.607, 2.212, 7.195], [1.526, 8.316, 8.482]], "O": [[3.505, 7.911, 7.514], [4.608, 1.344, 4.508], [0.127, 0.347, 3.994], [10.737, 5.768, 3.582], [3.299, 1.566, 1.616], [5.913, 5.667, 2.462], [6.696, 3.63, 5.991], [7.167, 8.04, 6.764], [6.954, 2.922, 3.37], [1.777, 2.564, 3.654], [9.171, 3.05, 0.688], [7.34, 5.575, 10.152], [1.635, 2.257, 6.326], [2.056, 9.724, 1.787], [8.509, 5.68, 7.656], [6.036, 8.564, 9.137], [10.55, 4.582, 6.136], [8.874, 7.868, 8.916], [9.867, 2.816, 3.23], [2.21, 5.268, 5.95], [4.073, 3.568, 6.623], [10.608, 1.28, 8.617], [4.166, 3.837, 3.535], [2.968, 9.294, 9.767], [8.49, 2.945, 8.193], [2.548, 10.558, 4.401], [7.962, 10.741, 8.667], [7.127, 0.856, 6.396], [9.829, 10.168, 6.491], [0.312, 7.122, 7.386], [2.169, 6.515, 1.675], [8.099, 5.396, 4.653], [7.827, 8.331, 0.757], [2.495, 6.582, 9.458], [7.399, 8.264, 3.639], [0.903, 4.038, 1.27], [5.702, 2.538, 0.591], [2.395, 1.245, 9.73], [9.263, 2.257, 5.754], [8.328, 0.381, 3.306], [8.421, 0.077, 0.767], [8.658, 5.874, 1.906], [10.629, 6.187, 10.592], [1.68, 10.046, 7.046], [3.282, 4.137, 0.275], [0.452, 0.943, 1.181], [5.149, 3.067, 9.018], [0.217, 9.405, 9.932], [5.17, 9.519, 5.731], [1.499, 8.032, 4.609], [4.668, 0.416, 7.819], [5.709, 10.634, 2.483], [4.965, 7.241, 0.468], [0.786, 4.252, 9.09], [5.219, 6.037, 8.479], [9.857, 7.753, 5.261], [10.085, 8.293, 2.422], [5.271, 6.065, 5.211], [4.478, 8.219, 3.543]], "Sn": [[3.943, 2.35, 10.445], [7.507, 9.703, 2.233], [10.019, 4.447, 2.136], [8.991, 1.028, 7.373], [4.264, 7.657, 9.511], [4.45, 10.112, 4.002], [6.215, 4.643, 4.165], [8.591, 4.174, 6.389], [3.232, 2.781, 5.053], [0.582, 6.355, 5.474], [7.091, 6.847, 8.518], [0.607, 9.721, 5.303], [1.676, 10.457, 10.785], [9.411, 1.379, 1.906], [1.749, 0.672, 2.781], [8.972, 6.992, 3.642], [1.663, 5.379, 10.769]], "Zn": [[6.798, 6.516, 0.928], [7.651, 1.629, 4.662], [1.292, 4.014, 7.244], [10.071, 6.15, 8.743], [9.107, 8.362, 6.943], [0.128, 2.314, 4.858], [1.197, 7.977, 2.568], [9.604, 7.352, 0.791], [6.438, 3.935, 10.172], [2.665, 3.637, 2.142], [3.631, 9.822, 6.983], [1.577, 1.036, 7.881], [6.033, 7.82, 5.059]]}}, "run_times": ["melt and quench on the learned potential PET-MAD-S 1.6 (with VASP's single points, to correct its pressure), 6 runs (97 to 100 atoms): 4,269 to 6,319 s each on 16 vCPUs (AMD EPYC).", "r²SCAN+rVV10 relaxation in VASP, 6 runs (97 to 100 atoms): 871 to 2,402 s each on 16 vCPUs (AMD EPYC, Intel Xeon).", "r²SCAN response to a field in VASP, 4 runs (97 to 100 atoms): 2,159 to 3,726 s each on 16 vCPUs (AMD EPYC, Intel Xeon).", "r²SCAN+rVV10 force constants in VASP, 4 runs (97 to 100 atoms): 1,504 to 2,343 s each on 16 vCPUs (AMD EPYC).", "r²SCAN+rVV10 elastic constants in VASP, 6 runs (97 to 100 atoms): 2,567 to 3,702 s each on 16 vCPUs (AMD EPYC, Intel Xeon).", "HSE06 levels in VASP, 4 runs (97 to 100 atoms): 329 to 409 s each on 16 vCPUs (AMD EPYC, Intel Xeon).", "r²SCAN optical spectrum in VASP, 4 runs (97 to 100 atoms): 1,424 to 2,276 s each on 16 vCPUs (AMD EPYC)."]}